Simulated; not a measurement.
{"formula": "Zr8C4O", "space_group": "P-4m2", "property": "optical response and colour of a metal", "method": {"name": "r²SCAN", "program": "dft", "known_error": "In our tests on 21 metals, its reflectance near 633 nm missed the measured one by 4 percentage points in the median, but by 19 to 28 in copper, TiN and AuAl₂, and in an earlier test by 38 in VN."}, "notes": ["The spectrum is that of independent particles, without local fields or spin–orbit coupling. The free electrons' damping isn't calculated, but taken as 0.1 eV. The transitions between bands are smeared by 0.1 eV, and their lifetimes, which would smooth peaks and dips, are left out.", "A reflectance is a flat surface's at normal incidence, and the colour is that of its mirror reflection in daylight. They and ε are means over polarisations. The film is free-standing and has that mean ε, and the sunlight is AM1.5G. The sphere is far smaller than the wavelength, and a value for a range is a mean over photon energy.", "The lowest plasmon is taken as the first energy at which ε₁ rises through zero with an ε₂ under 2, or under 5 if that zero is sharp. The strongest peak of energy loss can lie far higher. Over 8 eV ε₁ often grazes zero, so the plasmon can be many eV wide, and another zero could have counted. Its energy hasn't been tested against measurement."], "structure": {"cell": {"a": 4.634, "c": 9.59}, "sites": [["Zr", "2e", 0, 0, 0.2422], ["Zr", "2f", 0.5, 0.5, 0.2612], ["Zr", "2g", 0, 0.5, 0.0141], ["Zr", "2g", 0, 0.5, 0.487], ["C", "1a", 0, 0, 0], ["C", "1c", 0.5, 0.5, 0.5], ["C", "2g", 0, 0.5, 0.2442], ["O", "1b", 0.5, 0.5, 0]], "relaxed_in": "r²SCAN", "starting_structure": "a calculated one, made by putting other elements into a structure from the Materials Project or the Crystallography Open Database and relaxing it with the learned potential PET-OMat"}, "values": {"unscreened_plasma_energy_of_free_electrons_eV": 3.09, "least_unscreened_plasma_energy_over_polarisations_eV": 2.9, "polarisation_of_plasmon_and_onset": "along c", "lowest_plasmon_eV": 17.35, "interband_onset_eV": null, "reflectance_percent": {"450 nm": 42, "550 nm": 42, "633 nm": 45, "650 nm": 46}, "permittivity_at_633_nm": {"ε1": 1.4, "ε2": 13}, "interband_ε2": {"0.5 eV": 47, "0.75 eV": 34, "1 eV": 28, "1.25 eV": 23, "1.5 eV": 18, "2 eV": 13, "3 eV": 10, "5 eV": 8.3}, "colour_CIELAB": {"L*": 71, "a*": 2, "b*": 1, "C*": 2}, "sunlight_absorbed_by_an_opaque_piece_percent": 49, "daylight_through_a_10_nm_film_percent": 35, "width_of_hyperbolic_range_eV": 0.0, "absorption_of_a_small_sphere_in_water_um2_per_um3": {"400 to 700 nm": 18, "700 to 1350 nm": 7.0}, "mean_interband_ε2_from_800_to_2500_nm": 28}, "ground_state": {"method": "r²SCAN", "program": "dft", "energy_above_hull_meV_per_atom": 73, "magnetic_order": "none"}, "notes_on_the_results": {"notes": ["The free electrons' plasma energy is 3.09 eV (2.9 across c and 3.5 along c). The plasmon is given for light polarised along c, where the crystal conducts best. That polarisation's ε₁ first rises through zero at 1.93 eV, but with an ε₂ of 13 that is too damped to count as a plasmon. The lowest zero that is sharp, or has little loss, is the plasmon at 17.35 eV.", "For light polarised along c, the ε₂ of the transitions between bands is already over 1 at 0.3 eV, the lowest energy that is looked at, so no onset is given. A clear window, in which it stays under 1 just above the plasmon, is looked for only where the plasmon lies under 5 eV.", "The absorption of a small sphere of it in water has no strong, clear peak between 0.5 and 5 eV, but rises to 47 μm² per μm³ by 5 eV. The sphere's plasmon needs ε₁ near −3.5 and a small ε₂.", "From 6.02 eV to 6.30 eV, ε₁ is negative for one polarisation and positive for another, and that is the widest of several such stretches. But to count as hyperbolic it has to be larger in size than ε₂ in both, and no such range is 0.05 eV wide. Within that stretch it comes nearest at 6.14 eV, where ε is −0.16 + 7.3i across c and 0.19 + 8.2i along c."]}, "run_times": {"this_property": ["r²SCAN single point with independent-particle optics (13 atoms, 294 k-points, 103 empty bands): 78 min on 4 vCPUs (Intel Xeon)."]}}